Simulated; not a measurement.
{"formula": "MgMnO3", "space_group": "Pnma", "property": "lattice thermal conductivity", "of": {"temperature_K": 600}, "method": {"name": "the phonons' Boltzmann equation with three-phonon, four-phonon and isotope scattering but none by spins, and wave-like tunnelling between branches, on forces from r²SCAN+U", "program": "The DFT code, phono3py 4.13 and FourPhonon 1.3, with our own scripts for the force constants", "known_error": "In our test of r²SCAN near 300 K on 7 crystals with such strongly damped phonons, it was typically a factor of 1.4 from the measured value, and mostly too low. None of those was a metal or a magnet, or held hydrogen."}, "notes": ["The crystal is taken as perfectly ordered, and any mixing of its elements on one kind of site, as in a solid solution, would usually lower the conductivity, and greatly if their masses differ widely.", "The conductivity is a mean over directions, for the perfect lattice as it is at 0 K, whether or not that survives to this temperature.", "The force constants were fitted to the forces in 70 randomly displaced supercells, with Born charges found by perturbation theory with PBEsol+U, on the crystal as relaxed in that, with a U of 3.9 eV on Mn.", "The forces are those of the antiferromagnetic state that was calculated, at 0 K. Heat that the spins carry is left out, and so is their scattering of phonons. That scattering would lower the lattice's part, above all where the spins are disordered. In our test at 300 K, MnF₂, MnO and MnTe, and NiO and Fe₂O₃ with a U, came out at 0.7 to 1.4 times their measured conductivities, but Cr₂O₃ at 3.4 times.", "The strongest bonds set the cubic forces' share, which says little of a loosely held atom.", "The carriers' medians are weighted by the heat that each mode carries, and that of the free path needn't be the product of the other two. These medians follow whichever modes still carry the heat, so more scattering can raise them.", "Branches are counted from the lowest at each wavevector.", "The phonons' mesh has 315 wavevectors, and a listed mode's share of the heat is that of all its equivalent wavevectors together. The modes nearest Γ also stand for the longer waves that the mesh misses, so their shares, and those of the lowest frequencies, depend on the mesh. The four-phonon rates are sampled at random, so the lifetime and share of a mode that is scattered mostly that way can be far off.", "Tunnelling between branches is in the conductivity, and is left out of the shares of the heat and of the medians.", "An element's sites are numbered in the order in which the structure lists them.", "The heat capacity and the diffusivity too are the vibrations' alone.", "Wavevectors q are in the reciprocal axes of the conventional cell.", "The remaining notes are on the crystal's structure and ground state.", "In our tests on oxides, the gap in r²SCAN with a U missed measured ones by 0.5 eV on average, and was about as often too wide as too narrow.", "r²SCAN+U can choose the wrong magnetic order, or give one to a crystal that really has none."], "caution": "Some of these results are doubtful; see the notes after them.", "values": {"conductivity_W_per_m_K": 3.9, "conductivity_by_axis_W_per_m_K": {"a": 3.8, "b": 4.3, "c": 3.6}, "isotopically_pure_conductivity_W_per_m_K": 3.9, "conductivity_in_100_nm_grains_W_per_m_K": 3.4, "conductivity_by_axis_within_one_100_nm_grain_W_per_m_K": {"a": 3.3, "b": 3.6, "c": 3.1}, "frequency_below_which_heat_is_carried_in_100_nm_grains_cm-1": {"50%": 114, "90%": 409}, "percent_of_heat_by_the_lowest_three_branches_in_100_nm_grains": 58, "lattice_thermal_diffusivity_mm2_per_s": 0.94, "isochoric_heat_capacity_MJ_per_m3_K": 4.16, "heat_carriers": {"median_free_path_nm": 11, "median_speed_km_per_s": 4.6, "median_lifetime_ps": 2.0, "percent_of_heat_capacity_that_carries_half_the_heat": 0.44}, "frequency_below_which_heat_is_carried_cm-1": {"50%": 95, "90%": 380}, "percent_of_heat_by_frequency_cm-1": {"0 to 50": 15, "50 to 100": 37, "100 to 150": 16, "150 to 200": 5, "200 to 250": 5, "250 to 300": 4, "300 to 350": 5, "350 to 400": 4, "400 to 450": 3, "450 to 500": 2, "over 500": 4}, "percent_of_heat_by_branch": {"1": 26, "2": 23, "3": 17, "4": 2, "5": 3, "6": 1, "7 to 60": 28}, "modes_that_carry_the_most_heat": [{"branch": 1, "at": "q = (0, 1/5, 0)", "equivalent_wavevectors": 2, "frequency_cm-1": 45, "speed_km_per_s": 4.8, "lifetime_ps": 27, "percent_of_heat": 6.4}, {"branch": 3, "at": "q = (1/7, 0, 0)", "equivalent_wavevectors": 2, "frequency_cm-1": 90, "speed_km_per_s": 9.5, "lifetime_ps": 6.2, "percent_of_heat": 5.7}, {"branch": 3, "at": "q = (0, 1/5, 0)", "equivalent_wavevectors": 2, "frequency_cm-1": 82, "speed_km_per_s": 8.5, "lifetime_ps": 6.0, "percent_of_heat": 4.5}, {"branch": 1, "at": "q = (0, 0, 1/9)", "equivalent_wavevectors": 2, "frequency_cm-1": 36, "speed_km_per_s": 4.6, "lifetime_ps": 26, "percent_of_heat": 4.2}, {"branch": 3, "at": "q = (0, 0, 1/9)", "equivalent_wavevectors": 2, "frequency_cm-1": 67, "speed_km_per_s": 8.7, "lifetime_ps": 4.3, "percent_of_heat": 2.5}, {"branch": 2, "at": "q = (1/7, 0, 1/9)", "equivalent_wavevectors": 4, "frequency_cm-1": 61, "speed_km_per_s": 5.0, "lifetime_ps": 6.0, "percent_of_heat": 2.5}, {"branch": 1, "at": "q = (1/7, 1/5, 1/9)", "equivalent_wavevectors": 8, "frequency_cm-1": 75, "speed_km_per_s": 4.7, "lifetime_ps": 3.6, "percent_of_heat": 2.3}, {"branch": 2, "at": "q = (1/7, 1/5, 1/9)", "equivalent_wavevectors": 8, "frequency_cm-1": 81, "speed_km_per_s": 4.8, "lifetime_ps": 3.4, "percent_of_heat": 2.3}], "heat_capacity_weighted_anharmonic_linewidth_percent_of_frequency": 5.1, "cubic_forces_at_classical_thermal_displacements_percent_of_harmonic": 19, "four_phonon_percent_of_heat_carrying_phonons_scattering": 21, "tunnelling_percent_of_conductivity": 29}, "structure": {"cell": {"a": 5.142, "b": 7.192, "c": 4.923}, "sites": [["Mg", "4c", 0.0652, 0.25, 0.4815], ["Mn", "4a", 0, 0, 0], ["O", "4c", 0.4469, 0.25, 0.6253], ["O", "8d", 0.194, 0.5648, 0.6882]], "relaxed_in": "r²SCAN+U (U = 1.7 eV on Mn)", "starting_structure": "a calculated one from the Materials Project"}, "ground_state": {"method": "r²SCAN+U", "program": "dft", "energy_above_hull_meV_per_atom": 71, "magnetic_order": "antiferromagnetic"}, "notes_on_the_results": {"notes": ["The conductivity would be 26% higher without four-phonon scattering, and unchanged in the relaxation-time approximation.", "Our own correction for the longest sound waves, which phono3py's mesh samples poorly, gives 13% of the conductivity.", "The grains' walls are taken to scatter every phonon. The conductivity in grains includes 1.1 W/(m K) of tunnelling, which was calculated again with the walls' scattering added to the modes' widths. The values by axis within one grain include tunnelling.", "Tunnelling isn't calculated again for the mean values without four-phonon scattering and with one isotope of each element, but is held at 1.1 W/(m K).", "By the fitted force constants, the lowest optical mode at Γ is 89 cm⁻¹, with 61% of its kinetic energy on O (60% on O2), 26% on Mg and 12% on Mn; and the lowest mode of the waves that double the cell, at q = (0, 1/2, 0), is 104 cm⁻¹, moving the atoms mostly along a, with 43% of its kinetic energy on O (34% on O2), 42% on Mn and 16% on Mg. A mode can be low because its atoms are heavy, so these shares needn't show which atom is held most loosely.", "At 600 K its phonons are strongly damped. Heat then also shifts their frequencies, which is left out, and can change the value by a third or more.", "A separate calculation of its harmonic spectrum, by frozen waves, found no imaginary mode at its own wavevectors.", "The remaining notes are on the crystal's structure and ground state.", "The crystal lies 71 meV per atom above another structure of this formula, one from the Materials Project in space group R-3."]}, "run_times": {"this_property": ["Drawing of randomly displaced supercells: 2 s on 4 vCPUs (AMD EPYC).", "r²SCAN+U single point, 74 runs (spin-polarised): from 21 s (60 atoms, 12 k-points) to 2.1 min (100 atoms, 18 k-points) on 16 vCPUs, summing to 60 min.", "PBEsol+U single point (20 atoms, 72 k-points, spin-polarised): 20 s on 4 vCPUs (Intel Xeon).", "PBEsol+U single point (20 atoms, 216 k-points, spin-polarised): 37 s on 16 vCPUs (Intel Xeon).", "PBEsol+U relaxation (20 atoms, 72 k-points, spin-polarised, 5 steps): 22 s on 16 vCPUs (Intel Xeon).", "PBEsol+U single point with band energies, 4 runs (20 atoms, 216 k-points, spin-polarised): from 18 s (bands at 30 k-points) to 45 s (bands at 20 k-points) on 16 vCPUs (Intel Xeon), summing to 2.0 min.", "PBEsol+U DFPT permittivity and Born charges with their ground state (20 atoms, 144 k-points, further k-points of its own for the field's response, spin-polarised): 1.7 min on 16 vCPUs (Intel Xeon).", "phono3py and FourPhonon, phonon Boltzmann transport with three-phonon scattering and randomly sampled four-phonon processes, after a fit of force constants to given forces (20 atoms, 315 three-phonon q-points): 4.8 min on 16 vCPUs (AMD EPYC).", "Together these used 19 vCPU-hours."]}}